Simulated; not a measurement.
{"formula": "Ca5In2Bi6", "space_group": "Pbam", "property": "relaxed structure and formation energy", "method": {"name": "r²SCAN+rVV10", "program": "dft"}, "notes": ["A learned potential took the relaxation's first steps, and DFT finished it. No distortion of lower symmetry was looked for, except any that an order of spins or orbitals brings, so the crystal may be unstable against one.", "The values with spin–orbit coupling rest on a further run, with no atom moved. All the others leave it out.", "The hull is built from a list of measured and predicted phases of these elements, in the same method. Most of those were relaxed by a learned potential and then loosely by DFT, which in a few left the potential's cell as it was.", "Without spin–orbit coupling, which lowers free atoms of Tl, Pb, Bi and Po, the cohesive energy is too high.", "The states at the Fermi level are averaged over about 0.1 eV.", "A label such as Ca1 counts that element's sites, in the structure's order.", "The formation energy is relative to fcc Ca, fcc In and rhombohedral Bi.", "Our list of phases has no other structure of this formula, so none was compared."], "values": {"formation_energy_eV_per_atom": -0.781, "energy_above_hull_meV_per_atom": 0, "cohesive_energy_eV_per_atom": 3.22, "band_gap_eV": 0.0, "states_at_fermi_level_per_eV_per_atom": 0.17, "unenhanced_sommerfeld_coefficient_mJ_per_K2_per_mol_of_atoms": 0.41, "density_g_per_cm3": 6.82, "volume_Å3_per_atom": 31.53, "magnetic_order": "none", "formation_energy_with_spin_orbit_eV_per_atom": -0.776, "band_gap_with_spin_orbit_eV": 0.0, "states_at_fermi_level_with_spin_orbit_per_eV_per_atom": 0.15, "dimensions_of_bonding": 3, "is_polar": false, "nearest_neighbours_Å": {"In–Bi": 2.92, "Ca–Bi": 3.23}, "neighbours": {"Ca1": "6 Bi at 3.23 Å and 4 In at 3.86 Å", "Ca2": "7 Bi (2 at 3.30, 3 at 3.32 and 2 at 3.66 Å) and 2 In at 3.63 Å", "Ca3": "6 Bi at 3.25 to 3.32 Å, 2 In at 3.73 Å and 2 Ca at 3.80 Å", "In": "4 Bi (2 at 2.92, 1 at 2.94 and 1 at 3.02 Å) and 6 Ca (2 at 3.63, 2 at 3.73 and 2 at 3.86 Å)", "Bi1": "2 In at 2.92 Å (105° apart) and 4 Ca at 3.23 to 3.32 Å", "Bi2": "1 In at 2.94 Å and 6 Ca (2 at 3.30, 2 at 3.31 and 2 at 3.32 Å)", "Bi3": "1 In at 3.02 Å, 1 Bi at 3.08 Å and 6 Ca (2 at 3.23, 2 at 3.32 and 2 at 3.66 Å)"}, "lowest_mixture_of_other_formulas": [{"formula": "Ca3InBi3", "space_group": "Pnma", "share_of_atoms": 0.718, "formation_energy_eV_per_atom": -0.847, "structure_is_by_analogy": true}, {"formula": "Ca3In2Bi4", "space_group": "Pnnm", "share_of_atoms": 0.231, "formation_energy_eV_per_atom": -0.676, "structure_is_by_analogy": true}, {"formula": "Bi", "share_of_atoms": 0.051}], "energy_above_that_mixture_meV_per_atom": -17}, "structure": {"cell": {"a": 7.559, "b": 23.38, "c": 4.638}, "sites": [["Ca", "2a", 0, 0, 0], ["Ca", "4g", 0.0333, 0.4105, 0], ["Ca", "4g", 0.2302, 0.2426, 0], ["In", "4h", 0.1762, 0.1189, 0.5], ["Bi", "4g", 0.0526, 0.8627, 0], ["Bi", "4h", -0.0019, 0.3104, 0.5], ["Bi", "4h", 0.2032, 0.4958, 0.5]], "relaxed_in": "r²SCAN+rVV10", "before_relaxation": {"source": "a guess, made by putting other elements into another crystal's structure, and relaxing or resizing it with learned potentials", "space_group": "Pbam", "cell": {"a": 7.604, "b": 23.453, "c": 4.681}, "sites": [["Ca", "2a", 0, 0, 0], ["Ca", "4g", 0.0371, 0.4109, 0], ["Ca", "4g", 0.2364, 0.2422, 0], ["In", "4h", 0.1813, 0.1207, 0.5], ["Bi", "4g", 0.0453, 0.8629, 0], ["Bi", "4h", 0.0064, 0.3103, 0.5], ["Bi", "4h", 0.2034, 0.4967, 0.5]]}}, "notes_on_the_results": {"notes": ["The relaxed crystal is itself among the listed phases, one built by analogy with a form of Ca₅Al₂Bi₆.", "No moments survive from a start with parallel spins."], "on_the_method": {"known_error": "On compounds with a large volume per atom in our tests, it missed measured formation enthalpies by 0.06 eV per atom and volumes by 1.7% on average. Its competing phases and elements may have used any of our builds. Put on one zero, their energies agreed within 0.13 meV per atom in nine of ten, but about one magnetic run in fifty ended in another state."}}, "run_times": {"relaxation_and_ground_state": ["The learned potential PET-MAD, first guess at the structure, which DFT may not use (26 atoms): 13 s on 4 vCPUs (AMD EPYC).", "r²SCAN+rVV10 single point, 4 runs (26 atoms): from 10 s (48 k-points, light settings) to 28 s (140 k-points) on 16 vCPUs (AMD EPYC), summing to 79 s.", "r²SCAN+rVV10 relaxation (26 atoms, 48 k-points, 6 steps): 30 s on 16 vCPUs (AMD EPYC).", "r²SCAN+rVV10 single point with band energies (26 atoms, 56 k-points, bands at 63 k-points): 58 s on 16 vCPUs (AMD EPYC).", "r²SCAN+rVV10 single point with density of states (26 atoms, 30 k-points, 240-point k-mesh for the density of states): 41 s on 16 vCPUs (AMD EPYC).", "r²SCAN+rVV10+SOC single point with density of states (26 atoms, 30 k-points, 240-point k-mesh for the density of states): 2.6 min on 16 vCPUs (Intel Xeon).", "Together these used 98 vCPU-minutes."]}}